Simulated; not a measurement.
{"formula": "LaBiAl2O6", "space_group": "Imm2", "property": "dielectric response", "method": {"name": "r²SCAN perturbation theory, at 0 K", "program": "dft", "known_error": "In our tests of r²SCAN on salts of Pb or Bi, without spin–orbit coupling, the static permittivity was typically 17% from the measured one and up to 68% (12 crystals), and no electronic permittivity under 10 was compared with a measurement."}, "notes": ["r²SCAN can greatly overstate the polar distortion of a salt of Pb or Bi, and the frequencies and the static permittivity may then be well off.", "The indices and the reflectance, at normal incidence, hold well below the gap and above the vibrations, and the polarisability is by Clausius and Mossotti's relation. A single permittivity is a mean over directions, and the single index and the reflectance follow from the mean electronic permittivity. The principal indices are listed lowest first, and the birefringence is their spread.", "Tensors have x along a and y in the plane of a and b, and a Born tensor is that of the atom at its site's listed position, with a row for each direction of the field. An element's sites are numbered in the structure's order.", "The listed frequencies are harmonic, at Γ and transverse, with each degenerate set given once. Stability away from Γ wasn't calculated.", "The static permittivity is for a cell that keeps its shape, so it leaves out any part from a piezoelectric strain.", "The remaining notes are on the crystal's structure and ground state.", "With spin–orbit coupling a gap in r²SCAN is usually too narrow, so it needn't be nearer the real one than the gap without."], "values": {"static_permittivity": 55.2, "electronic_permittivity": 4.96, "ionic_permittivity": 50.3, "refractive_index": 2.23, "principal_refractive_indices": [2.205, 2.232, 2.244], "birefringence": 0.039, "reflectance_below_the_gap": 0.145, "electronic_polarisability_Å3_per_formula_unit": 14.9, "static_permittivity_tensor": [[100, 0, 0], [0, 36.7, 0], [0, 0, 28.9]], "electronic_permittivity_tensor": [[5.04, 0, 0], [0, 4.98, 0], [0, 0, 4.86]], "born_charges_e": [{"site": "La", "mean": 4.42, "tensor": [[4.35, 0, 0], [0, 4.25, 0], [0, 0, 4.65]]}, {"site": "Bi", "mean": 4.91, "tensor": [[5.26, 0, 0], [0, 5.11, 0], [0, 0, 4.35]]}, {"site": "Al", "mean": 2.98, "tensor": [[2.97, 0, 0], [0, 3.03, -0.68], [0, -0.24, 2.95]]}, {"site": "O1", "mean": -2.59, "tensor": [[-2.68, 0, 0], [0, -2.41, 0], [0, 0, -2.67]]}, {"site": "O2", "mean": -2.52, "tensor": [[-2.39, 0, 0], [0, -2.39, 0], [0, 0, -2.78]]}, {"site": "O3", "mean": -2.55, "tensor": [[-2.62, 0.34, -0.16], [0.28, -2.65, 0.19], [-0.03, 0.05, -2.36]]}], "infrared_active_frequencies_cm-1": [47, 110, 115, 118, 142, 147, 158, 221, 310, 357, 400, 412, 414, 425, 451, 462, 481, 498, 503, 622, 645, 659, 764], "permittivity_that_each_adds": [21.6, 2.06, 1.44, 2.33, 2.11, 6.79, 6.83, 1.82, 0.02, 0.02, 1.62, 1.27, 1.67, 0.29, 0.04, 0.02, 0.01, 0.0, 0.0, 0.1, 0.06, 0.11, 0.0], "other_optical_frequencies_cm-1": [145, 353, 428, 507], "highest_polar_longitudinal_frequency_cm-1": 769}, "structure": {"cell": {"a": 5.377, "b": 7.542, "c": 5.423}, "sites": [["La", "2a", 0, 0, 0], ["Bi", "2b", 0, 0.5, 0.0525], ["Al", "4d", 0, 0.2464, 0.4907], ["O", "2a", 0, 0, 0.4446], ["O", "2b", 0, 0.5, 0.4931], ["O", "8e", 0.2455, 0.273, 0.2273]], "relaxed_in": "r²SCAN", "starting_structure": "a calculated one, made by putting other elements into a structure from the Materials Project or the Crystallography Open Database and relaxing it with the learned potential PET-OMat"}, "ground_state": {"method": "r²SCAN", "program": "dft", "energy_above_hull_meV_per_atom": 34, "magnetic_order": "none"}, "notes_on_the_results": {"notes": ["Of the 50.3 that the ions add to the mean permittivity, 21.6 comes from the vibration at 47 cm⁻¹ (kinetic energy 66% O and 27% Bi), 6.83 from that at 158 cm⁻¹ (46% O, 40% La and 13% Al) and 6.79 from that at 147 cm⁻¹ (52% La and 40% O). The polar vibrations' mean frequency, weighted by what each adds and taken over inverse squares, is 67 cm⁻¹.", "The lowest optical vibration's kinetic energy is 66% O and 27% Bi, and the highest one's 99% O.", "The remaining notes are on the crystal's structure and ground state.", "The crystal's relaxation began in space group Cm with 10 atoms in the primitive cell, and ended within 0.03 Å of the higher symmetry of space group Imm2.", "Without spin–orbit coupling, a wide gap in r²SCAN of an oxide of Bi is typically within about 10% of the measured edge of absorption."]}, "run_times": {"this_property": ["r²SCAN DFPT Γ-point phonons, permittivity and Born charges with their ground state (10 atoms, 75 k-points, further k-points of its own for the field's response): 33 s on 16 vCPUs (Intel Xeon).", "r²SCAN DFPT Γ-point phonons with their ground state (10 atoms, 7×7×7 k-mesh): 71 s on 16 vCPUs (Intel Xeon).", "Together these used 28 vCPU-minutes."]}}